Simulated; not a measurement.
{"property": "cleavage", "host": "TaN", "host_structure": "rock-salt", "plane": "(1 1 1)", "series": ["The cleavage of rock-salt TaN", "The cleavage of rock-salt crystals on (1 1 1)"], "definition": "The work of separation is the energy to part the crystal at a cut, per unit area, and so is the sum of the two new faces' energies. The rigid one moves the two sides apart with no atom relaxed, and the traction is its slope with the opening. The cut is the one with the lowest relaxed work that was found in the plane's own cell, and the lowest work also counts any wider cell that was searched. Griffith's toughness is the stress intensity at which a sharp mode-I crack on this plane releases the lowest work, by anisotropic elasticity in plane strain. It is given as a range over the directions of the crack's front. It leaves out lattice trapping and plastic flow, so a ductile metal's real toughness is far higher. The z axis is the plane's normal, so a slab's upper face is (1 1 1).", "method": "r²SCAN in VASP 6.6.1 (a patched build), on 14 atoms that are 17.8 Å thick, in a cell of 3.11 × 3.11 Å at 60°, with about 12.5 Å of vacuum once they're apart. The learned potential PET-MAD ranked 1 cut of the plane's own cell, and searched the lowest for other forms, in 58 relaxations from shakes and bursts of heat. It searched 1 doubled cell and the 2×2 one likewise, for reconstructions and stepped cuts, in 948 more. r²SCAN then relaxed the starts that are listed, and every value and structure here is DFT's. No atom was added or removed, and a reconstruction of a longer period would be missed. Forms in which N or O pairs as in a molecule were left out, where there was any other. Proposed forms in which a layer peels off were left out, since in a metastable crystal they begin another phase. So were clean faces on which the search's heat or hard shakes had put an atom on another element's site, or sunk one metal below another, which takes diffusion. The slab's middle, with 4 of its atoms, was held as in the crystal. The rest was relaxed on 100 k-points, and the energy is on 225 k-points, with Methfessel–Paxton smearing of 0.2 eV and, where its faces differ, a dipole correction. A relaxation had that only if the slab has a gap and its two vacuum levels differ by over 1 eV. The closed cell has the same points in the plane, and its cut was opened by lengthening its third vector, with fewer points along that as it opens, which can move the curve's tail by up to 3% of the work. All values are from plane waves to 600 eV and the PAW datasets Ta_sv_GW and N_GW_new. Stresses were corrected for the basis's Pulay stress. Moments, parallel on each face, were tried on any d elements among the atoms that lose bonds, and then also on any C or N that loses about three or more. A magnetic state is given if it's over 4 meV lower, so where moments are just setting in, a traction can be too high by a few per cent of the peak. PBEsol, RPBE and r²SCAN+rVV10 repeated the key energies, and the traction at r²SCAN's peak, as single points on its structures, strained to their own lattices, but for r²SCAN+rVV10, which is on r²SCAN's. The other functionals had the starting moments of r²SCAN's magnetic states, and tried no others. Bader's charges are from critic2. Neighbours are listed out to 2.68 Å, or to 1.22 times the nearest one's distance if that is more, and gaps are those on the k-mesh. There is no spin–orbit coupling, zero-point motion or temperature.", "known_errors": "The main method missed its check against published measurements, most of them taken from abstracts or at second hand: Griffith's toughness was off by 64% (1.3 MPa√m) at the median of 12 measured planes of metallic crystals, and too low in 9, as plastic flow adds to the real one, and the order was right in 60% of the pairs whose measurements differ by over 30%. The plane of lowest toughness was one that is seen to cleave most readily in 36 of 47 crystals. In a sample of planes, a finer k-mesh or a thicker slab moved the work by under 1%, but by 3% where a face reconstructs deeply. Single points in a second code, our DFT code, on the same structures gave most works within 2%, and all within about 4%. With dispersion a slab still attracts its images: twice the vacuum raised such functionals' works by up to 0.013 J/m², which is 3% of a layered crystal's. A harder search of the wider cells was then added wherever a wider form competes, except in metallic elements, but such a plane may have a still lower one. The traction is that of the cut of the lowest rigid work, and on the learned potential another cut's peak is over 10% lower in 4% of planes.", "doubts": ["Some of these results are doubtful; see the notes after them."], "rigid_work_of_separation_J_per_m2": {"r2SCAN": 5.71, "PBEsol": 6.29, "RPBE": 4.74, "r2SCAN+rVV10": 6.45}, "agreement_on_the_lowest_work": "The methods span 2.16 J/m², or 189% of their mean size.", "peak_traction_GPa": {"r2SCAN": 42.6, "PBEsol": 45.6, "RPBE": 37.0, "r2SCAN+rVV10": 44.6}, "agreement_on_the_traction": "The methods span 8.6 GPa, or 20% of their mean size.", "opening_at_the_peak_r2SCAN_ang": 0.6, "cut": {"bonds_broken_in_the_cell": "3 Ta–N of 2.20 Å", "outermost_atoms": "1 Ta on the upper face and 1 N on the lower", "gap_between_its_atomic_planes_ang": 1.27, "bonds_broken_per_nm2": 35.9, "rigid_work_per_broken_bond_r2SCAN_eV": 0.99}, "perfect_crystal_r2SCAN": {"space_group": "Fm-3m (225)", "conventional_cell_to_which_the_indices_refer": {"a_ang": 4.396}, "atoms": [{"element": "N", "neighbours_ang": "6 Ta at 2.198", "bader_charge_e": -1.91}, {"element": "Ta", "neighbours_ang": "6 N at 2.198", "bader_charge_e": 1.91}]}, "rigid_opening_r2SCAN": {"columns": ["opening_ang", "energy_J_per_m2", "traction_GPa"], "rows": ["0 | 0.0 | 0.15", "0.15 | 0.154 | 19.2", "0.3 | 0.544 | 32.1", "0.45 | 1.091 | 39.8", "0.6 | 1.716 | 42.6", "0.8 | 2.555 | 40.3", "1.05 | 3.465 | 32.4", "1.4 | 4.371 | 19.4", "1.9 | 5.01 | 8.21", "2.6 | 5.372 | 3.26", "3.6 | 5.561 | 1.04", "apart | 5.71 | –"]}, "starts_on_the_coarser_mesh_r2SCAN": [{"start": "the rigid cut", "work_J_per_m2": 3.39}, {"start": "the potential's lowest", "work_J_per_m2": 2.67, "ended": "as the one given"}, {"start": "a shake of the best", "work_J_per_m2": 2.66}, {"start": "the potential's lowest", "cells": 4, "work_J_per_m2": 0.65}, {"start": "the potential's lowest", "cells": 4, "cut": "another, which is stepped", "work_J_per_m2": 1.51}, {"start": "the potential's lowest", "cells": 2, "work_J_per_m2": 0.46, "ended": "as the one given"}], "relaxed_slab_r2SCAN": {"work_function_eV": {"upper_face": 5.02, "lower_face": 4.67}, "outermost_atoms_of_the_upper_face": [{"element": "Ta", "depth_ang": 0.0, "moved_outwards_ang": 0.16, "moved_sideways_ang": 1.77, "neighbours_ang": "3 N at 2.110", "bader_charge_e": 0.95}, {"element": "N", "depth_ang": 1.11, "moved_outwards_ang": 0.32, "moved_sideways_ang": 1.77, "neighbours_ang": "3 Ta at 2.110, 3 Ta at 2.143", "bader_charge_e": -1.89}, {"element": "Ta", "depth_ang": 2.28, "moved_outwards_ang": 0.41, "moved_sideways_ang": 1.77, "neighbours_ang": "3 N at 2.143, 3 N at 2.331", "bader_charge_e": 1.76}], "outermost_atoms_of_the_lower_face": [{"element": "N", "depth_ang": 0.0, "moved_outwards_ang": 0.04, "moved_sideways_ang": 1.78, "neighbours_ang": "3 Ta at 1.981", "bader_charge_e": -1.48}, {"element": "Ta", "depth_ang": 0.84, "moved_outwards_ang": 0.47, "moved_sideways_ang": 1.78, "neighbours_ang": "3 N at 1.981, 3 N at 2.331", "bader_charge_e": 2.31}, {"element": "N", "depth_ang": 2.33, "moved_outwards_ang": 0.25, "moved_sideways_ang": 1.78, "neighbours_ang": "3 Ta at 2.241, 3 Ta at 2.331, 1 N at 2.690", "bader_charge_e": -1.68}], "structure": {"cell_ang": [[3.108, 0.0, 0.0], [1.554, 2.692, 0.0], [0.0, 0.0, 29.0]], "atoms_ang": ["N -3.109 0.000 6.214", "Ta -0.001 1.794 7.053", "N -1.555 0.897 8.540", "Ta 3.108 1.794 9.883", "N 1.554 0.897 11.230", "Ta 4.662 2.692 12.595", "N 3.108 1.794 13.864", "Ta 6.216 3.589 15.133", "N 4.662 2.692 16.402", "Ta 7.770 4.486 17.770", "N 4.662 2.692 19.135", "Ta 7.770 4.486 20.623", "N 6.216 3.589 21.795", "Ta 9.324 5.384 22.905"]}}, "slab_in_the_wider_cell_r2SCAN": {"cell": "3.11 × 5.38 Å", "sort": "a reconstruction of the same cut", "work_function_eV": {"upper_face": 4.89, "lower_face": 4.66}, "outermost_atoms_of_the_upper_face": [{"element": "N", "depth_ang": 0.0, "neighbours_ang": "1 Ta at 1.954, 2 Ta at 1.999", "bader_charge_e": -1.5}, {"element": "Ta", "depth_ang": 0.81, "neighbours_ang": "2 N at 1.999, 1 N at 2.201", "bader_charge_e": 1.35}, {"element": "Ta", "depth_ang": 0.96, "neighbours_ang": "1 N at 1.954, 2 N at 2.159", "bader_charge_e": 1.11}, {"element": "N", "depth_ang": 2.12, "neighbours_ang": "2 Ta at 2.144, 3 Ta at 2.161, 1 Ta at 2.201", "bader_charge_e": -1.83}], "outermost_atoms_of_the_lower_face": [{"element": "N", "depth_ang": 0.0, "neighbours_ang": "2 Ta at 1.943, 1 Ta at 2.043", "bader_charge_e": -1.48}, {"element": "N", "depth_ang": 0.1, "neighbours_ang": "2 Ta at 1.973, 1 Ta at 2.011", "bader_charge_e": -1.47}, {"element": "Ta", "depth_ang": 0.88, "neighbours_ang": "2 N at 1.943, 1 N at 2.011, 1 N at 2.278, 2 N at 2.404", "bader_charge_e": 2.3}, {"element": "Ta", "depth_ang": 0.88, "neighbours_ang": "2 N at 1.973, 1 N at 2.043, 1 N at 2.309, 2 N at 2.363", "bader_charge_e": 2.29}, {"element": "N", "depth_ang": 2.4, "neighbours_ang": "3 Ta at 2.241, 1 Ta at 2.309, 2 Ta at 2.404", "bader_charge_e": -1.67}], "structure": {"cell_ang": [[3.108, 0.0, 0.0], [0.0, 5.384, 0.0], [0.0, 0.0, 29.0]], "atoms_ang": ["N -1.554 0.965 6.097", "Ta 1.555 2.817 6.881", "N 0.000 1.784 8.397", "Ta 4.663 2.682 9.739", "N 3.109 1.793 11.140", "Ta 4.663 2.692 12.595", "N 3.109 1.795 13.864", "Ta 6.217 3.589 15.133", "N 4.663 2.692 16.402", "Ta 7.771 4.509 17.778", "N 4.663 2.692 19.095", "Ta 7.771 4.472 20.618", "N 7.771 2.655 21.797", "Ta 9.325 3.609 22.954", "N 0.000 3.581 6.001", "Ta 3.109 5.423 6.884", "N 1.555 4.506 8.409", "Ta 6.217 5.380 9.745", "N 4.663 4.483 11.151", "Ta 6.217 5.384 12.595", "N 4.663 4.487 13.864", "Ta 7.771 6.281 15.133", "N 6.217 5.384 16.402", "Ta 9.325 7.179 17.740", "N 6.217 5.427 19.183", "Ta 9.325 7.220 20.568", "N 9.325 5.309 23.917", "Ta 13.988 6.267 23.103"]}}, "notes_on_the_results": {"doubts": ["In r²SCAN this structure is unstable, or nearly so, even with no load: its lowest phonon is 9.84i THz at q = (1, 0, 0), and its stiffness's least eigenvalue 45 GPa. So the values are those of a crystal that may distort only as far as its cell and symmetry allow.", "The narrow slab's relaxation reaches its held middle, whose bonds changed by up to 2.7% and whose forces reach 2.1 eV/Å. So a thicker slab may give a lower work.", "Atoms over 2 Å below the narrow slab's faces moved by up to 1.8 Å, which in a metastable crystal may begin another phase. Part of the gain would then be the crystal's, and grow with the slab's thickness.", "Even in the plane's own cell, the clean faces are a reconstruction that the search found, and which may need heat to form. Relaxed as they were cut, their work without spin is 0.72 J/m², or 27%, higher.", "The wider slab's relaxation reaches its held middle, whose bonds changed by up to 5.2% and whose forces reach 0.7 eV/Å. So a thicker slab may give a lower work.", "Atoms over 2 Å below the wider slab's faces moved by up to 1.9 Å, which in a metastable crystal may begin another phase. Part of the gain would then be the crystal's, and grow with the slab's thickness."]}, "run_times": ["r²SCAN relaxation of the crystal, in VASP (2 atoms): 257 s on 16 vCPUs (AMD EPYC).", "a search of cuts and their faces on the learned potential PET-MAD, 2 runs (14 atoms): 92 to 137 s each on 16 vCPUs (AMD EPYC, Intel Xeon).", "r²SCAN relaxation of a slab, in VASP, 2 runs (14 atoms): 684 to 711 s each on 16 vCPUs (AMD EPYC).", "r²SCAN trial of moments, in VASP, 2 runs (14 atoms): 372 to 436 s each on 16 vCPUs (AMD EPYC, Intel Xeon).", "r²SCAN relaxation of a slab, from a shake, in VASP (14 atoms): 1,419 s on 16 vCPUs (AMD EPYC).", "r²SCAN single point of the closed cell, in VASP (14 atoms): 281 s on 16 vCPUs (Intel Xeon).", "r²SCAN single point of a slab, in VASP, 3 runs (14 atoms): 413 to 928 s each on 16 vCPUs (AMD EPYC).", "r²SCAN single point of a partly opened cut, in VASP, 10 runs (14 atoms): 206 to 482 s each on 16 vCPUs (AMD EPYC, Intel Xeon).", "PBEsol relaxation of the crystal, in VASP (2 atoms): 36 s on 16 vCPUs (AMD EPYC).", "PBEsol single point of the closed cell, in VASP (14 atoms): 123 s on 16 vCPUs (AMD EPYC).", "PBEsol single point of a slab, in VASP, 2 runs (14 atoms): 386 to 502 s each on 16 vCPUs (AMD EPYC).", "PBEsol single point of a partly opened cut, in VASP (14 atoms): 117 s on 16 vCPUs (Intel Xeon).", "RPBE relaxation of the crystal, in VASP (2 atoms): 27 s on 16 vCPUs (AMD EPYC).", "RPBE single point of the closed cell, in VASP (14 atoms): 117 s on 16 vCPUs (AMD EPYC).", "RPBE single point of a slab, in VASP, 2 runs (14 atoms): 171 to 243 s each on 16 vCPUs (AMD EPYC).", "RPBE single point of a partly opened cut, in VASP (14 atoms): 183 s on 16 vCPUs (AMD EPYC).", "r²SCAN+rVV10 single point of the closed cell, in VASP (14 atoms): 293 s on 16 vCPUs (AMD EPYC).", "r²SCAN+rVV10 single point of a slab, in VASP, 2 runs (14 atoms): 436 to 456 s each on 16 vCPUs (AMD EPYC, Intel Xeon).", "r²SCAN+rVV10 single point of a partly opened cut, in VASP (14 atoms): 307 s on 16 vCPUs (AMD EPYC).", "a search of faces in a wider cell on the learned potential PET-MAD, 4 runs (28 to 56 atoms): 295 to 3,249 s each on 16 vCPUs (AMD EPYC).", "r²SCAN relaxation of a slab, in VASP, 6 runs (28 to 56 atoms): 1,543 to 6,478 s each on 32 vCPUs (AMD EPYC, Intel Xeon).", "r²SCAN trial of moments, in VASP, 4 runs (28 to 56 atoms): 991 to 4,077 s each on 32 vCPUs (AMD EPYC).", "r²SCAN single point of a slab, in VASP, 2 runs (28 atoms): 1,877 to 2,264 s each on 32 vCPUs (AMD EPYC, Intel Xeon).", "PBEsol single point of a slab, in VASP, 2 runs (28 atoms): 1,396 to 4,033 s each on 32 vCPUs (AMD EPYC).", "RPBE single point of a slab, in VASP, 2 runs (28 atoms): 1,290 to 1,938 s each on 32 vCPUs (AMD EPYC).", "r²SCAN+rVV10 single point of a slab, in VASP, 2 runs (28 atoms): 2,276 to 4,171 s each on 32 vCPUs (AMD EPYC).", "r²SCAN phonons and stiffness of the unstrained crystal, in VASP (32 atoms): 1,301 s on 32 vCPUs (AMD EPYC)."]}